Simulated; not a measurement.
{"formula": "RbBiMnSe3", "space_group": "P2_1/m", "property": "electric field gradients and quadrupole couplings", "method": {"name": "r²SCAN+rVV10", "program": "dft", "known_error": "In our tests on 74 crystals, none a known magnet or with a U, 83 quadrupole couplings lay typically 10% from the measured ones, but small ones can be far off, and in four salts with nearly degenerate d orbitals Fe's Mössbauer splittings were mostly 1.6 to 3 times too large."}, "notes": ["The gradients are for atoms at rest. Vzz is the tensor's principal value of largest size. A coupling is the size of eQVzz/h, for the isotope's tabulated quadrupole moment Q (Stone, IAEA, INDC(NDS)-0833, 2021, and for Bi arXiv:2503.19488). A site's number counts its element's sites in the structure's order. The gradients are calculated with harder PAW data than usual, which can change the gradients at elements other than Bi by about a tenth.", "Spin–orbit coupling is left out, which can move the gradients at and beside Bi. In our tests it moved some heavy elements' by next to nothing, and Bi's in Bi₂Se₃ by over half.", "The gradients are those of the magnetic state, whose order, uneven filling of the orbitals or slight distortion can give a site a gradient or an asymmetry that the structure's symmetry forbids. Where it makes a site's atoms differ, the largest is given. An NQR line leaves out the hyperfine field of that order, which would split it.", "The remaining notes are on the crystal's structure and ground state.", "Without spin–orbit coupling, the gap in r²SCAN+rVV10 of a compound of Pb, Bi or Po can be far wider than the real one, as it is in PbTe and Bi₂Te₃.", "With spin–orbit coupling a gap in r²SCAN+rVV10 is usually too narrow, so it needn't be nearer the real one than the gap without.", "r²SCAN+rVV10 can choose the wrong magnetic order, or give one to a crystal that really has none."], "caution": "The crystal's structure or ground state is in some doubt; see the notes after the results.", "values": {"sites": {"Rb": {"Vzz_1e21_V_per_m2": -1.75, "asymmetry": 0.57, "isotope": "87Rb", "quadrupole_coupling_size_MHz": 5.63, "highest_NQR_line_MHz": 2.97}, "Bi": {"Vzz_1e21_V_per_m2": -9.86, "asymmetry": 0.19, "Vzz_axis": "towards a neighbouring Se", "isotope": "209Bi", "quadrupole_coupling_size_MHz": 101, "highest_NQR_line_MHz": 16.7}, "Mn": {"Vzz_1e21_V_per_m2": -1.49, "asymmetry": 0.56, "isotope": "55Mn", "quadrupole_coupling_size_MHz": 11.9, "highest_NQR_line_MHz": 3.38}, "Se1": {"Vzz_1e21_V_per_m2": -8.33, "asymmetry": 0.32}, "Se2": {"Vzz_1e21_V_per_m2": 11.4, "asymmetry": 0.01}, "Se3": {"Vzz_1e21_V_per_m2": -4.55, "asymmetry": 0.11}}}, "structure": {"cell": {"a": 9.446, "b": 4.224, "c": 9.817, "beta": 106.75}, "sites": [["Rb", "2e", 0.1961, 0.25, 0.233], ["Bi", "2e", 0.665, 0.25, 0.1319], ["Mn", "2e", 0.081, 0.25, 0.6015], ["Se", "2e", 0.1186, 0.25, 0.8656], ["Se", "2e", 0.5465, 0.25, 0.8393], ["Se", "2e", 0.809, 0.25, 0.4749]], "relaxed_in": "r²SCAN+rVV10", "starting_structure": "a calculated one from the Alexandria database"}, "ground_state": {"method": "r²SCAN+rVV10", "program": "dft", "energy_above_hull_meV_per_atom": 13, "magnetic_order": "antiferromagnetic"}, "notes_on_the_results": {"notes": ["By Löwdin's projections, Bi's p orbital along the axis of Vzz holds 0.77 electrons, and the two across it 0.76 each on average. These counts move charge from anions to cations, so they compare only between sites with like neighbours, and to about 0.03 electron. In our tests an imbalance of under 0.2 electron followed the gradient poorly.", "The remaining notes are on the crystal's structure and ground state.", "The ground state's band edges weren't searched for again with spin–orbit coupling, so its gap with that may be too wide."]}, "run_times": {"this_property": ["r²SCAN+rVV10 single point with electric field gradients (24 atoms, 60 k-points, spin-polarised, 800 eV cutoff): 84 s on 16 vCPUs (AMD EPYC).", "r²SCAN+rVV10 single point (24 atoms, 60 k-points, spin-polarised): 1.9 min on 16 vCPUs (Intel Xeon).", "Together these used 54 vCPU-minutes."]}}